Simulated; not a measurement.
{"formula": "Sr2ErMoO6", "space_group": "P2_1/c", "property": "Bader charges", "method": {"name": "r²SCAN+U (U = 2.7 eV on Mo), with Bader's analysis of the density", "program": "our DFT code", "known_error": "In our tests on ten compounds of lanthanides with 4f in the core, our DFT code's charge on the lanthanide was 0.03 to 0.08 e higher than VASP's, and no other element's differed by more."}, "notes": ["A Bader charge is not an oxidation state: in a salt it's usually smaller, and in an alloy it also counts how the atoms share the space.", "Our own script averages the atoms' charges, and gives any maximum of the density on a bond between two like atoms of a non-metal or metalloid to those atoms.", "The remaining notes are on the crystal's structure and ground state.", "Er is calculated as trivalent, with its 4f electrons held in the core, so their moment and levels are left out. Its PAW file is pslibrary's, regenerated with an added f projector that was set by agreement with VASP.", "The gap in r²SCAN+U may be too narrow, but a U on Mo or W can also open a gap in a crystal that is really a metal.", "r²SCAN+U can choose the wrong magnetic order, or give one to a crystal that really has none.", "A U can give moments to a compound with one d electron that really has none, as it does the metal SrVO₃, and VO₂, whose ions really pair."], "structure": {"cell": {"a": 5.75, "b": 5.797, "c": 10.004, "beta": 124.53}, "sites": [["Sr", "4e", 0.2561, 0.0351, 0.7522], ["Er", "2a", 0, 0, 0], ["Mo", "2d", 0.5, 0, 0.5], ["O", "4e", 0.1916, 0.018, 0.2622], ["O", "4e", 0.2623, 0.6907, 0.0329], ["O", "4e", 0.3426, 0.2191, 0.0389]], "relaxed_in": "r²SCAN+U (U = 2.7 eV on Mo)", "starting_structure": "a calculated one from the Materials Project"}, "values": {"mean_charges_e": {"Sr": 1.62, "Er": 2.15, "Mo": 2.67, "O": -1.34}, "mean_basin_volumes_Å3": {"Sr": 16.4, "Er": 12.2, "Mo": 9.2, "O": 13.9}}, "ground_state": {"method": "r²SCAN+U", "program": "our DFT code", "energy_above_hull_meV_per_atom": 0, "magnetic_order_without_4f_moments": "ferromagnetic"}, "run_times": {"this_property": ["Our DFT code, r²SCAN+U single point with Bader charges (20 atoms, 192 k-points, spin-polarised): 68 s on 16 vCPUs (AMD EPYC)."]}}